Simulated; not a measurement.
{"formula": "Y2MgNi2", "space_group": "Immm", "property": "orbital make-up of the electronic states", "method": {"name": "r²SCAN, with Löwdin's projections of the states", "program": "our DFT code", "known_error": "In our tests on 61 crystals, our DFT code and VASP agreed within 0.05 eV on a centre and 1 point on a share nine times in ten, but another choice of orbitals often changes a share by 10 to 60% of itself, and typically moves a centre by 0.1 eV, or by 0.3 for an early metal's d and 0.7 for a metal's p."}, "notes": ["Our DFT code projects the states on free atoms' orbitals, made orthogonal by Löwdin's method, and our own script averages over energy, so counts and shares are approximate.", "A shell's centre is the mean energy of the middle 80% of its filled states, over all its element's atoms, and its marks are the means around their 10% and 90% points. Its count includes its share of the bonds, so a formally empty shell has one too.", "Energies are from the Fermi level, and states are counted down to −12 eV, or −17 for Y 4d. A shell may have gaps between its marks, so its centre is a mean and needn't be a level. Weight in a distant band can pull a mark far out, and the centre too.", "Densities of states are of both spins, and are converged to about 5%, except beside narrow peaks and in dips. Those at the Fermi level are averaged over about 0.1 eV, so beside a steep edge they take in its tail.", "The rest of the states lies in shells that aren't named, such as most elements' outer s, or in no orbital, as between the atoms. Most metals' empty p shells aren't projected on, so their neighbours' counts and shares take in part of that weight.", "The d shell of Y is wide enough to take in part of the neighbours' states, so its weight in the filled states and at the Fermi level can be too high."], "caution": "The crystal's structure or ground state is in some doubt; see the notes after the results.", "values": {"filled_shells": {"Y 4d": {"electrons_per_atom": 2.3, "centre_eV": -1.96, "lower_mark_eV": -3.7, "upper_mark_eV": -0.3}, "Ni 3d": {"electrons_per_atom": 8.9, "centre_eV": -1.93, "lower_mark_eV": -2.6, "upper_mark_eV": -1.2}}, "states_at_the_fermi_level_per_eV_per_atom": 0.69, "mean_states_per_eV_per_atom_in_ranges_from_the_fermi_level": {"−1.5 to 0 eV": 0.84, "−0.3 to 0 eV": 0.67, "0 to 0.3 eV": 0.8, "0 to 1.5 eV": 0.9}, "shares_at_the_fermi_level_percent": {"Y 4d": 47, "Ni 3d": 24, "the rest": 28}, "states_at_the_fermi_level_per_eV_per_atom_of_its_element": {"Y 4d": 0.82, "Ni 3d": 0.42}}, "structure": {"cell": {"a": 4.35, "b": 5.635, "c": 8.122}, "sites": [["Y", "4i", 0, 0, 0.2925], ["Mg", "2b", 0, 0.5, 0.5], ["Ni", "4g", 0, 0.2896, 0]], "relaxed_in": "r²SCAN", "starting_structure": "a calculated one from the Alexandria database"}, "ground_state": {"method": "r²SCAN", "program": "our DFT code", "energy_above_hull_meV_per_atom": 27, "magnetic_order": "none"}, "notes_on_the_results": {"notes": ["Within 1.5 eV of the Fermi level the density of states, per eV and atom and averaged over about 0.1 eV, is highest (2.21) at the lower end of that range. Within 1.5 eV of the Fermi level it is lowest (0.51) at −0.90 eV.", "The remaining notes are on the crystal's structure and ground state.", "Another structure of this formula, one from the Materials Project in space group P4/mbm, lies 22 meV per atom below the crystal."]}, "run_times": {"this_property": ["Our DFT code, r²SCAN single point with density of states (5 atoms, 10×10×10 k-mesh, 19×19×19 k-mesh for the density of states): 44 s on 16 vCPUs (Intel Xeon)."]}}